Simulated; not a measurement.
{"formula": "Rb2KRuO4", "space_group": "C2", "property": "effective masses", "method": {"name": "r²SCAN without spin–orbit coupling or phonons, as the bare bands' conductivity masses, averaged over each edge's carriers at 300 K", "program": "The DFT code and BoltzTraP2 26.3.1"}, "notes": ["A carrier's mass is the harmonic mean over directions.", "The distance to the next band is the least at one k-point, among the states within 0.1 eV of the edge.", "The moments are held in their order, which a real crystal may have lost at 300 K. Another order, even of nearly the same energy, can halve or double a heavy mass.", "The remaining notes are on the crystal's structure and ground state.", "r²SCAN can choose the wrong magnetic order, or give one to a crystal that really has none."], "caution": "Some of these results are doubtful; see the notes after them.", "values": {"electron_mass_mₑ": 9.2, "electron_masses_by_direction_mₑ": {"at 12° from a": 7.8, "at 12° from the normal to the ab plane": 9.2, "along b": 11}, "electron_density_of_states_mass_mₑ": 9.2, "effective_density_of_conduction_states_at_300_K_per_cm3": 7e+20, "distance_to_the_next_conduction_band_of_its_spin_eV": 0.02, "hole_mass_mₑ": 14, "hole_masses_by_direction_mₑ": {"along b": 10, "at 6° from a": 15, "at 6° from the normal to the ab plane": 21}, "hole_density_of_states_mass_mₑ": 11, "effective_density_of_valence_states_at_300_K_per_cm3": 8.8e+20, "distance_to_the_next_valence_band_of_its_spin_eV": 0.23}, "structure": {"cell": {"a": 8.476, "b": 7.31, "c": 6.652, "beta": 129.41}, "sites": [["Rb", "2a", 0, 0, 0], ["Rb", "2b", 0, 0.7882, 0.5], ["K", "2a", 0, 0.5006, 0], ["Ru", "2b", 0, 0.3059, 0.5], ["O", "4c", 0.173, 0.2078, 0.8273], ["O", "4c", 0.176, 0.4357, 0.4839]], "relaxed_in": "r²SCAN", "starting_structure": "a calculated one from the Alexandria database"}, "ground_state": {"method": "r²SCAN", "program": "dft", "energy_above_hull_meV_per_atom": 45, "magnetic_order": "antiferromagnetic"}, "notes_on_the_results": {"notes": ["The gap of these bands, 0.82 eV, is well under HSE06's, 2.18, so their edges may be other states than the real ones, or have other shapes.", "The magnetic cell is twice as large as the crystal's primitive cell. That folds the bands, so the next band can be the same one, brought from another wavevector.", "The remaining notes are on the crystal's structure and ground state.", "The crystal's relaxation began in space group I-4 with 8 atoms in the primitive cell, and didn't keep that symmetry.", "Without a U, the gap in r²SCAN of a compound with moments on an open d shell can be several times too narrow.", "The ground state leaves out spin–orbit coupling, which is strong on Ru, and can change or remove the moments, and with them the order and any gap."], "on_the_method": {"known_error": "We have no test on magnets or on bands as narrow as its electrons' and holes', whose masses depend strongly on the functional, and whose real carriers often hop as small polarons."}}, "run_times": {"this_property": ["r²SCAN single point with band energies, 5 runs (16 atoms, 147 k-points, spin-polarised): from 15 s (bands at 1 k-point) to 94 s (bands at 320 k-points) on 16 vCPUs (Intel Xeon), summing to 4.4 min.", "BoltzTraP2, band interpolation and Boltzmann transport (16 atoms, 14 bands, 295 irreducible k-points): 4 s on 4 vCPUs (AMD EPYC).", "Together these used 71 vCPU-minutes."]}}